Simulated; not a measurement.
{"formula": "Sr5Au2O8", "space_group": "I4/mmm", "property": "spin–orbit splittings at the band edges", "method": {"name": "r²SCAN with spin–orbit coupling", "program": "dft", "known_error": "In our tests on 11 semiconductors with no atom heavier than tellurium, r²SCAN's split-off energies were typically 5% under the measured ones (in Carrier and Wei, arXiv:cond-mat/0403409), while its gaps are usually too narrow, and its spin splittings have had only one test against measurement (Sakano et al., arXiv:1205.3005)."}, "notes": ["The bands, and so the gap, were made self-consistent with spin–orbit coupling, with no atom moved.", "The crystal has an inversion, which with time reversal keeps every level twofold, so no band's spins are split.", "Coordinates of k are in the reciprocal axes of the conventional cell.", "The remaining notes are on the crystal's structure and ground state.", "In our tests on compounds of Rh, Ir, Pd, Pt or Au with oxygen or a halogen, the gap in r²SCAN was typically 30 to 50% narrower than HSE06's, which may itself be too wide."], "structure": {"cell": {"a": 8.315, "c": 6.526}, "sites": [["Sr", "2a", 0, 0, 0], ["Sr", "8h", 0.2774, 0.2774, 0], ["Au", "4d", 0, 0.5, 0.25], ["O", "16n", 0, 0.2565, 0.2385]], "relaxed_in": "r²SCAN", "starting_structure": "a calculated one from the Materials Project"}, "values": {"r²SCAN_gap_without_the_coupling_eV": 1.73, "r²SCAN_gap_with_the_coupling_eV": 1.71, "valence_top_at": "zone-boundary point k = (1, 0, 0)", "conduction_bottom_at": "zone-boundary point k = (1, 0, 0)", "valence_spin_splitting_meV": 0, "valence_spin_splitting_coefficient_α_eV_Å": 0, "conduction_spin_splitting_meV": 0, "conduction_spin_splitting_coefficient_α_eV_Å": 0}, "ground_state": {"method": "r²SCAN", "program": "dft", "energy_above_hull_meV_per_atom": 0, "magnetic_order": "none"}, "notes_on_the_results": {"notes": ["Without the coupling, neither edge is a threefold level that lies clear of the other bands, so no split-off energy is given."]}, "run_times": {"this_property": ["r²SCAN+SOC single point with band energies (15 atoms, 45 k-points, with a search for the band edges over many further k-points): 13 s on 16 vCPUs (AMD EPYC)."]}}